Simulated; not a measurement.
{"material": "amorphous CaTiO₃ on GaN", "family": "amorphous insulators on GaN and silicon carbide", "design": {"channel": "GaN", "host": "Ca", "guest": "Ti", "share": 0.5, "nitrogen": 0}, "what": "band alignment of amorphous CaTiO₃ on GaN(0001)", "method": "The line-up is the mean of 10 stacks in r²SCAN, and the insulator's edges are the median of 6 vibrating cells in dielectric-dependent PBE0. All were quenched with the learned potential PET-MAD. The channel's edges are HSE06's, with spin–orbit coupling. The code is our DFT code, but for the channel's lattice and spin–orbit shift and the permittivity, which are VASP's. The interfaces are abrupt, with no interlayer. A stack has a gap if r²SCAN gives it over 0.3 eV at its one k-point. The others are averaged in, and the barriers are unsound if they are the majority. The optical permittivity is from r²SCAN in VASP.", "check_against_measurements": {"summary": "Barriers for holes were compared with 18 photoemission values from three groups, mostly of simple oxides on GaN. A change of insulator within one group's values was 0.63 eV off, against 1.03 eV for predicting no change, but among the metal oxides alone it was hardly better than predicting no change. Barriers for electrons failed the same check (1.6 eV off, no better than no change), and oxynitrides, the interface's own dipole and the other properties are unchecked.", "properties": {"barrier for holes": {"bar": "missed, with an error in a change of 0.63 eV, where 0.5 was allowed and predicting no change gives 1.03", "least_change_taken_as_resolved": "0.65 eV"}}, "failed": {"barrier for electrons": "an error in a change of 1.63 eV, against a bar of 0.50 and 1.60 for predicting no change"}}, "known_limit": "Against 12 measured cases on GaN and SiC, ten of this method's conduction edges were within about 0.8 eV, as often high as low. MgO's was about 3 eV too low, and that of an oxide of Al and Ti 1.5 eV too high. So a change in the barrier for electrons between insulators was no better than predicting none.", "caveats": ["By our own rule, a cell is partly crystallised if its cations' strongest Bragg peak is over half a perfect crystal's. Glassy ones have 0.15 to 0.4 of it, and some lie between.", "The hybrid's gaps of these glasses can miss those of real films by about 2 eV either way. Silica's is 9.9 eV against a measured 8.9 (Afanas'ev and Stesmans, 2000), and MgO's barriers on GaN are 2.3 eV for holes and 0.1 for electrons, against a measured 1.2 and 2.8 (Supardan and colleagues, 2019)."], "against_photoemission": "This very pair wasn't compared. In the check's TiO₂ on GaN, the insulator's conduction edge over the channel's valence edge is 0.53 eV above one group's measured value, and the barrier for holes is 0.34 eV above one group's measured value. This design may miss by another amount.", "percent_of_stacks_with_a_gap": 100.0, "channel_gap_ev": 3.154, "values": {"electron_barrier_ev": 1.374, "hole_barrier_ev": 1.205, "insulator_gap_ev": 5.733, "density_g_cm3": 3.185, "optical_permittivity": 3.722}, "standard_errors_of_sampling": {"electron_barrier_ev": 0.114, "hole_barrier_ev": 0.096, "insulator_gap_ev": 0.129, "density_g_cm3": 0.038, "optical_permittivity": 0.069}, "partly_crystallised_but_counted_with_the_rest": {"stacks": "0 of 10", "cells_of_the_glass": "0 of 6"}, "definitions": "The barrier for holes is the channel's valence edge less the insulator's, and that for electrons is the insulator's conduction edge less the channel's. By our own rule, the glass's valence edge passes over one filled level for every 20 anions, which in oxides usually puts it 0.2 to 0.7 eV under the highest, and with nitrogen can put it further. Its conduction edge passes over up to as many empty levels that are spread over fewer than ten atoms.", "run_times": ["r²SCAN and HSE06 on the channel's crystal in our DFT code (4 atoms): 11 s on 16 vCPUs (Intel Xeon).", "melt, quench and vibrations of the glass with PET-MAD, 6 runs (105 atoms): 1,193 to 3,010 s each on 4 vCPUs (AMD EPYC, Intel Xeon).", "r²SCAN relaxation of the glass in our DFT code, 6 runs (105 atoms): 126 to 550 s each on 16 vCPUs (AMD EPYC, Intel Xeon).", "levels of the glass in our DFT code, once with HSE06 and twice with dielectric-dependent PBE0, 6 runs (105 atoms): 254 to 736 s each on 16 vCPUs (AMD EPYC, Intel Xeon).", "melt and quench of the insulator on the channel with PET-MAD, 10 runs (287 atoms): 1,494 to 7,200 s each on 16 vCPUs (AMD EPYC).", "r²SCAN relaxation of the stack in our DFT code, 10 runs (377 atoms): 520 to 1,186 s each on 16 vCPUs (AMD EPYC, Intel Xeon)."]}